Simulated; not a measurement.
{"formula": "CaMgAg4", "space_group": "C2/m", "property": "electric field gradients and quadrupole couplings", "method": {"name": "r²SCAN", "program": "dft", "known_error": "In our tests on 74 crystals, 83 quadrupole couplings of various elements lay typically 10% from the measured ones, and within 25% four times in five, though small ones can be far off."}, "notes": ["The gradients are for atoms at rest. Vzz is the tensor's principal value of largest size. A coupling is the size of eQVzz/h, for the isotope's tabulated quadrupole moment Q (Stone, IAEA, INDC(NDS)-0833, 2021). A site's number counts its element's sites in the structure's order."], "caution": "Some of these results are doubtful; see the notes after them.", "structure": {"cell": {"a": 9.824, "b": 3.687, "c": 7.005, "beta": 109.67}, "sites": [["Ca", "2a", 0, 0, 0], ["Mg", "2c", 0, 0, 0.5], ["Ag", "4i", 0.3291, 0, 0.1933], ["Ag", "4i", 0.3352, 0, 0.6446]], "relaxed_in": "r²SCAN", "starting_structure": "a calculated one from the Alexandria database"}, "values": {"sites": {"Ca": {"Vzz_1e21_V_per_m2": -0.81, "asymmetry": 0.07, "isotope": "43Ca", "quadrupole_coupling_size_MHz": 0.803, "highest_NQR_line_MHz": 0.172}, "Mg": {"Vzz_1e21_V_per_m2": -0.35, "asymmetry": 0.96, "Vzz_axis": "at 41° to its shortest bond (to Ag)", "isotope": "25Mg", "quadrupole_coupling_size_MHz": 1.67, "highest_NQR_line_MHz": 0.444}, "Ag1": {"Vzz_1e21_V_per_m2": -1.12, "asymmetry": 0.31}, "Ag2": {"Vzz_1e21_V_per_m2": -3.07, "asymmetry": 0.56}}}, "ground_state": {"method": "r²SCAN", "program": "dft", "energy_above_hull_meV_per_atom": 77, "magnetic_order": "none"}, "notes_on_the_results": {"notes": ["At Ca, Ag1 and Ag2, a coarser mesh of k-points may change the gradient by up to a quarter, or by 0.04 × 10²¹ V/m² where it is small.", "Where the asymmetry is near 1, Vzz's sign and axis say little."]}, "run_times": {"this_property": ["r²SCAN single point with electric field gradients, 2 runs (6 atoms): 10 s (1,728 k-points) and 22 s (3,388 k-points) on 16 vCPUs (AMD EPYC)."]}}